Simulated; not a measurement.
{"formula": "Cs2TiI4F2", "space_group": "C2/m", "property": "band gap", "method": {"name": "HSE06, without phonons or spin–orbit coupling, but for the values that name the coupling", "program": "dft", "known_error": "We have no test on such crystals, and in our tests on other compounds of early transition metals HSE06 was usually wider than the measured gap, mostly an edge of absorption, by 0.4 to 1.0 eV."}, "notes": ["The change that spin–orbit coupling makes to the gap is from HSE06 made self-consistent with it.", "Coordinates of k are in the reciprocal axes of the conventional cell."], "values": {"band_gap_eV": 1.76, "gap_type": "indirect", "valence_top_at": "zone-boundary point k = (0, 0, 0.5)", "conduction_bottom_at": "zone-boundary point k = (1, 0, −0.5)", "least_direct_gap_eV": 1.83, "least_direct_gap_at": "zone-boundary point k = (0, 0, 0.5)", "band_gap_with_spin_orbit_eV": 1.73, "least_direct_gap_with_spin_orbit_eV": 1.79}, "structure": {"cell": {"a": 12.815, "b": 8.092, "c": 6.416, "beta": 105.74}, "sites": [["Cs", "4i", 0.3203, 0, 0.6463], ["Ti", "2a", 0, 0, 0], ["I", "8j", 0.0947, 0.2454, 0.8098], ["F", "4i", 0.1194, 0, 0.2349]], "relaxed_in": "r²SCAN+rVV10", "starting_structure": "a calculated one from the Alexandria database"}, "ground_state": {"method": "r²SCAN+rVV10", "program": "dft", "energy_above_hull_meV_per_atom": 69, "band_gap_eV": 0.96, "band_gap_with_spin_orbit_eV": 0.93, "magnetic_order": "none"}, "run_times": {"this_property": ["HSE06 single point with band energies, 2 runs (9 atoms): 6 s (12 k-points, bands at 2 k-points) and 14 s (60 k-points, bands at 4 k-points) on 16 vCPUs (AMD EPYC).", "HSE06+SOC single point with band energies (9 atoms, 12 k-points, bands at 2 k-points): 36 s on 16 vCPUs (AMD EPYC).", "Together these used 15 vCPU-minutes."]}}